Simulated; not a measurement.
{"material": "amorphous Zr₇₅Hf₁₉Al₆ oxide", "family": "amorphous high-κ oxides", "design": {"base": "Zr", "second": "Hf", "second_percent": 19, "third": "Al", "third_percent": 6, "fourth": null, "fourth_percent": 0, "nitrogen": 0}, "nominal_atomic_percent": {"Al": 2.02, "Hf": 6.4, "O": 66.33, "Zr": 25.25}, "method": "The learned potential PET-MAD-S 1.6 cooled 6 melts of about 99 atoms (starting temperature 3700 to 4100 K) at 81 to 250 K/ps, with its pressure corrected to DFT's, to 45% of their starting temperature, and then to 300 K in a few ps. r²SCAN+rVV10 then relaxed each glass's atoms and volume at 0 K. Springs kept the hot anions from pairing. So fast a quench leaves more disorder than a real glass has, and the composition may really crystallise or unmix. VASP then calculated the cells in r²SCAN+rVV10 at one k-point, without spin. A cell counts as relaxed if no force is over 0.15 eV/Å. A learned potential proposes how the ions follow a strain or a field, and directions in which it slides are pinned. That can leave one cell's modulus a fifth too high. The moduli are Voigt's averages, an upper bound. Neighbours are counted within 1.32 times the cation's usual distance to its three nearest anions, and their means are over the cations. The mean bond length averages each kind of bond's median. The formation energy is from the elements' crystals and molecules, whose runs had their own cutoff and k-meshes, with no correction. The electrons' responses are plain r²SCAN's. The spectrum is of independent electrons on a finer mesh, with the empty bands raised by HSE06's shift. Tauc's line is fitted where α is 30,000 to 200,000 per cm, and no gap is given where it ends well below the cells' lowest transitions. The index is at 633 nm, from ε∞ in a finite field, with that spectrum's dispersion.", "check_against_measurements": {"summary": "Against measurements on dense films and bulk glasses of oxides and oxynitrides, this method's mean error, and its root-mean-square error in a change, were: density 1% low and 5% (45 cases); Young's modulus 18% low and 21% (29 cases); index 1% high and 3% (34 cases); dielectric constant κ 3% low and 37% (76 cases); Tauc gap 13% low and 23% (31 cases, and 1 with no value). Over amorphous materials of all sorts, they were 1% high and 2% for 50 bond lengths, and 1% high and 13% for 53 coordination numbers. No formation energy or thermal conductivity was compared.", "properties": {"density": {"bar": "met", "least_change_taken_as_resolved": "12%"}, "Young's modulus": {"bar": "missed, with an error in a change of 21% (23% among films), against a bar of 11% and 64% for predicting no change", "least_change_taken_as_resolved": "26%"}, "refractive index": {"bar": "missed, with an error in a change of 4.1% among films, against a bar of 3.5% and 19% for predicting no change", "least_change_taken_as_resolved": "7%"}, "dielectric constant κ": {"bar": "missed, with an error in a change of 37% (45% among films), against a bar of 15% and 90% for predicting no change", "least_change_taken_as_resolved": "57%"}, "Tauc gap": {"bar": "missed, with an error in a change of 23%, against a bar of 9% and 39% for predicting no change", "least_change_taken_as_resolved": "26%"}, "mean bond length": {"bar": "missed, with an error in a change of 2.7% among films, against a bar of 2% and 22% for predicting no change", "least_change_taken_as_resolved": "4%"}, "mean coordination number": {"bar": "missed, with an error in a change of 13% (15% among films), against a bar of 10% and 69% for predicting no change", "least_change_taken_as_resolved": "17%"}}}, "known_limit": "In the comparison with measurements, five of nine films with much La or Zr had a calculated κ of 1.6 to 1.8 times the measured one, though two of LaLuO₃ had a third too little. So a rise in κ that comes from adding either may not be real.", "density_g_per_cm3": {"mean": 6.288, "standard_error": 0.08, "cells": 6}, "youngs_modulus_gpa": {"mean": 152.445, "standard_error": 6.444, "cells": 6}, "refractive_index": {"mean": 2.188, "standard_error": 0.008, "cells": 4}, "static_dielectric_constant": {"mean": 23.934, "standard_error": 1.328, "cells": 4}, "tauc_gap_ev": {"mean": 5.105, "standard_error": 0.013, "cells": 4}, "mean_coordination": {"mean": 6.57, "standard_error": 0.065, "cells": 6}, "mean_bond_length_angstrom": {"mean": 2.124, "standard_error": 0.003, "cells": 6}, "formation_energy_ev_per_atom": {"mean": -3.655, "standard_error": 0.004, "cells": 6}, "reuss_lower_bound_on_youngs_modulus_gpa": 144.263, "neighbours": {"Al": {"O": {"number": 4.667, "median_distance_angstrom": 1.809}}, "Hf": {"O": {"number": 6.605, "median_distance_angstrom": 2.119}}, "O": {"Al": {"number": 0.142, "median_distance_angstrom": 1.809}, "Hf": {"number": 0.637, "median_distance_angstrom": 2.119}, "Zr": {"number": 2.556, "median_distance_angstrom": 2.142}}, "Zr": {"O": {"number": 6.713, "median_distance_angstrom": 2.142}}}, "spectrum": {"note": "Near and below the gap it includes the defect states that so fast a quench leaves.", "photon_energy_ev": [4.1, 4.6, 5.1, 5.6, 6.1, 6.6, 7.1, 7.6, 8.1], "epsilon_2": [0.0, 0.0, 0.029, 0.429, 1.58, 3.208, 4.657, 5.542, 6.06]}, "notes_on_the_results": {"remarks": ["1 of the 6 melts showed Bragg peaks at first, and ended amorphous only when cooled again, faster.", "HSE06's highest filled and lowest empty levels at Γ, which may be a defect's, lie 5.16, 5.07, 5.17, 4.89 eV apart in the cells. It puts the six levels on each side of the gap 1.14 eV further apart, on average, than r²SCAN does.", "Tauc's line is fitted to the cells' mean r²SCAN spectrum of independent electrons, raised by that much, where α is 30,000 to 200,000 cm⁻¹. α first reaches 10,000 cm⁻¹ at 5.30 eV and 100,000 cm⁻¹ at 5.85 eV.", "The cells' own indices are 2.171, 2.186, 2.210, 2.185, and those cells' mean density is 6.356 g/cm³."]}, "run_times": ["melt and quench on the learned potential PET-MAD-S 1.6 (with VASP's single points, to correct its pressure), 6 runs (98 to 101 atoms): 6,489 to 8,730 s each on 4 vCPUs (AMD EPYC).", "r²SCAN+rVV10 relaxation in VASP, 6 runs (98 to 101 atoms): 194 to 548 s each on 16 vCPUs (AMD EPYC, Intel Xeon).", "r²SCAN response to a field in VASP, 4 runs (98 to 101 atoms): 1,049 to 1,848 s each on 16 vCPUs (AMD EPYC, Intel Xeon).", "r²SCAN+rVV10 force constants in VASP, 4 runs (98 to 101 atoms): 303 to 694 s each on 16 vCPUs (AMD EPYC, Intel Xeon).", "r²SCAN+rVV10 elastic constants in VASP, 6 runs (98 to 101 atoms): 587 to 2,072 s each on 16 vCPUs (AMD EPYC, Intel Xeon).", "HSE06 levels in VASP, 4 runs (98 to 101 atoms): 265 to 450 s each on 16 vCPUs (AMD EPYC, Intel Xeon).", "r²SCAN optical spectrum in VASP, 4 runs (98 to 101 atoms): 324 to 689 s each on 16 vCPUs (AMD EPYC, Intel Xeon)."]}